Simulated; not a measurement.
{"material": "amorphous Cu₅₀Mo₅₀", "nominal_atomic_percent": {"Cu": 50.0, "Mo": 50.0}, "how_its_cells_were_made": "The learned potential PET-MAD-S 1.6 cooled 6 melts of about 100 atoms (starting temperature 1700 to 1900 K) at 14 to 45 K/ps, with its pressure corrected to DFT's, to 45% of their starting temperature, and then to 300 K in a few ps. VASP, in r²SCAN at one k-point, without spin, then relaxed each glass's atoms and volume at 0 K. So fast a quench leaves more disorder than a real glass has, and the composition may really crystallise or unmix.", "caution": "Some of these results are doubtful; see the notes after them.", "cell": "Number 4 of 6. One cell's values scatter about the glass's.", "atoms_in_the_cell": {"Cu": 50, "Mo": 50}, "structure": {"method": "A learned potential's quench, relaxed in r²SCAN by VASP.", "cubic_cell_side_angstrom": 11.17, "positions_angstrom": {"Cu": [[4.04, 2.69, 9.74], [10.88, 5.07, 7.6], [8.99, 7.85, 10.06], [5.46, 2.56, 0.63], [7.86, 10.55, 1.72], [5.48, 8.94, 1.62], [9.14, 10.43, 10.75], [3.41, 1.01, 0.23], [1.35, 2.42, 6.25], [1.94, 6.69, 7.61], [5.22, 7.19, 3.44], [3.3, 10.84, 7.28], [9.0, 1.46, 0.7], [1.89, 1.37, 9.19], [4.99, 0.6, 8.98], [0.82, 0.27, 6.98], [1.6, 3.74, 8.35], [3.44, 9.76, 0.7], [0.0, 11.0, 9.11], [1.32, 10.94, 11.14], [8.52, 5.68, 0.51], [9.06, 1.06, 9.19], [11.02, 9.03, 10.5], [11.07, 7.3, 8.74], [5.74, 2.76, 7.94], [10.95, 1.82, 10.54], [6.92, 1.36, 1.98], [1.38, 9.25, 7.89], [7.54, 6.87, 2.41], [9.09, 7.6, 7.38], [5.69, 11.13, 0.3], [5.05, 9.12, 10.08], [1.76, 3.16, 10.86], [10.86, 2.31, 8.1], [7.11, 10.44, 9.44], [5.62, 9.8, 7.66], [3.7, 8.45, 7.54], [10.84, 4.33, 9.87], [9.28, 9.82, 8.35], [6.92, 1.79, 10.03], [7.79, 3.48, 1.42], [3.08, 10.47, 9.54], [1.83, 6.64, 3.63], [6.36, 5.41, 4.58], [8.73, 5.65, 9.06], [3.35, 2.1, 7.44], [2.07, 8.15, 5.64], [7.3, 8.96, 0.12], [10.77, 6.54, 11.16], [8.74, 3.4, 10.35]], "Mo": [[6.91, 9.16, 3.68], [7.24, 0.77, 7.37], [2.27, 8.17, 10.08], [3.71, 4.94, 3.42], [5.83, 4.98, 1.85], [6.79, 7.54, 8.76], [7.05, 0.47, 4.47], [8.83, 7.57, 4.56], [6.25, 5.25, 7.42], [0.36, 8.92, 3.74], [9.48, 8.47, 1.61], [8.77, 4.68, 3.7], [8.56, 5.45, 6.26], [7.87, 9.65, 6.22], [8.39, 3.25, 7.79], [0.19, 0.9, 4.33], [4.76, 9.59, 5.15], [10.6, 10.76, 1.67], [3.27, 2.9, 1.97], [4.35, 6.71, 9.3], [5.71, 2.89, 3.52], [1.83, 5.77, 10.07], [10.96, 6.5, 5.4], [9.22, 2.11, 3.36], [1.21, 8.25, 1.39], [4.59, 3.66, 5.7], [9.35, 10.41, 3.86], [0.69, 1.97, 1.86], [10.38, 3.91, 1.28], [2.91, 2.14, 4.24], [0.62, 4.03, 3.69], [3.87, 4.7, 8.02], [1.49, 5.17, 1.44], [10.53, 6.41, 2.65], [2.12, 11.08, 2.47], [6.32, 7.62, 6.2], [4.7, 0.16, 3.0], [6.38, 4.57, 10.03], [10.7, 9.27, 6.07], [3.96, 4.71, 0.11], [2.34, 10.71, 4.98], [6.15, 6.77, 0.08], [10.23, 3.4, 5.65], [3.6, 7.02, 1.1], [4.01, 6.4, 5.79], [1.92, 4.87, 5.75], [7.32, 3.03, 5.55], [9.43, 0.81, 6.21], [5.0, 0.98, 5.83], [3.23, 8.83, 3.18]]}}, "density": {"method": "The volume that VASP's r²SCAN gave after the learned potential's quench.", "known_error": "Against 31 measured amorphous metals it was 3% high on average, and its root-mean-square error in a change was 9%.", "g_per_cm3": 9.5}, "resistivity": {"method": "Calculated by the Kubo–Greenwood formula, in r²SCAN without spin, by our plane-wave PAW DFT code, at 500 eV on a shifted 3×3×3 mesh. The formula's delta function is broadened to a half-width of 0.1 eV at 1/e of its height. The conductivity is averaged over the axes. The structure is VASP's relaxed one, with no thermal motion, so the temperature enters only by the Fermi function. Spin–orbit coupling, localisation beyond the cell, and a real sample's impurities, voids and surfaces are left out.", "known_error": "It narrowly missed our bar on 93 measured amorphous metals with under 40% of Mn, Fe and Co. It was about 10% low on average, and the root-mean-square error of the logarithm was 26% (32% among films), against 53% for one constant. By a split made afterwards, the 71 that are based on transition metals give 21% against 28%, with 83% of clearly different pairs in the right order, where our bar is 85%. All ten that measure over 300 µΩ cm came out at 0.4 to 0.7 of that. Only one of the 93 held nitrogen, and none was a boride or phosphide of an early transition metal.", "at_300_k_microohm_cm": 126.0, "at_other_broadenings_microohm_cm": {"0.05 eV": 132.0, "0.2 eV": 126.0, "0.4 eV": 122.0}, "notes_on_the_results": {"cautions": ["Among the checked alloys that were calculated at 100 to 200 µΩ cm, one constant did as well as this method (22%), so a small difference from another such alloy may not be real."]}}, "density_of_states": {"method": "Our sums over the same levels, in r²SCAN without spin, by our plane-wave PAW DFT code, each broadened by exp(−x²/s²) with s = 0.15 eV, and counting both spins.", "known_error": "It wasn't checked against measurements. A measured Sommerfeld coefficient is larger than the bare one, by the electrons' coupling to vibrations and spins.", "at_the_fermi_level_per_ev_and_atom": 0.61}, "notes_on_the_results": {"caution": ["Some or all of this alloy's cells have partly unmixed, into domains about as wide as a cell. So the values can depend on the cell's size, and needn't be a uniform glass's."]}, "run_times": ["r²SCAN ground state and Kubo–Greenwood sums in our DFT code (100 atoms): 272 s on 16 vCPUs (AMD EPYC)."]}